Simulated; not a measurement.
{"formula": "NaSr2MnH6", "space_group": "Fm-3m", "property": "relaxed structure and formation energy", "method": {"name": "r²SCAN", "program": "dft", "known_error": "On compounds other than oxides and halides in our tests, it missed measured formation enthalpies by 0.06 eV per atom and volumes by 1.6% on average. Its competing phases and elements may have used any of our builds. Put on one zero, their energies agreed within 0.13 meV per atom in nine of ten, but about one magnetic run in fifty ended in another state."}, "notes": ["A learned potential took the relaxation's first steps, and DFT finished it. No distortion of lower symmetry was looked for, except any that an order of spins or orbitals brings, so the crystal may be unstable against one.", "In our tests the cohesive energies of 22 transition metals missed by 0.4 eV per atom on average, and a compound carries its elements' errors in proportion.", "The formation energy leaves out zero-point energy, which matters with so much hydrogen.", "Our list of phases has no other structure of this formula, so none was compared.", "The gap in r²SCAN is typically 20 to 30% too narrow, by our tests."], "structure": {"cell": {"a": 7.677}, "sites": [["Na", "4a", 0, 0, 0], ["Sr", "8c", 0.25, 0.25, 0.25], ["Mn", "4b", 0.5, 0.5, 0.5], ["H", "24e", 0.2781, 0, 0]], "relaxed_in": "r²SCAN", "before_relaxation": {"source": "a calculated one from the Open Quantum Materials Database", "space_group": "Fm-3m", "cell": {"a": 7.639}, "sites": [["Na", "4a", 0, 0, 0], ["Sr", "8c", 0.25, 0.25, 0.25], ["Mn", "4b", 0.5, 0.5, 0.5], ["H", "24e", 0.2785, 0, 0]]}}, "values": {"formation_energy_eV_per_atom": -0.426, "energy_above_hull_meV_per_atom": 60, "cohesive_energy_eV_per_atom": 2.62, "band_gap_eV": 1.46, "gap_is_direct": false, "least_direct_gap_eV": 1.48, "density_g_per_cm3": 3.81, "volume_Å3_per_atom": 11.31, "magnetic_order": "none", "dimensions_of_bonding": 3, "is_polar": false, "nearest_neighbours_Å": {"Mn–H": 1.7, "Na–H": 2.14, "Sr–H": 2.72}, "neighbours": {"Na": "6 H at 2.14 Å [NaH₆ octahedron]", "Sr": "12 H at 2.72 Å [SrH₁₂ cuboctahedron]", "Mn": "6 H at 1.70 Å [MnH₆ octahedron]", "H": "1 Mn at 1.70 Å, 1 Na at 2.14 Å and 4 Sr at 2.72 Å"}, "shortest_distances_of_other_pairs_Å": {"Na–Sr": 3.32, "Sr–Mn": 3.32, "Na–Mn": 3.84, "Sr–Sr": 3.84}, "lowest_mixture_of_other_formulas": [{"formula": "Sr2MnH6", "space_group": "Fm-3m", "share_of_atoms": 0.45, "formation_energy_eV_per_atom": -0.51, "structure_is_by_analogy": true}, {"formula": "SrH2", "space_group": "Pnma", "share_of_atoms": 0.3, "formation_energy_eV_per_atom": -0.661, "structure_is_from": "the Materials Project"}, {"formula": "NaH", "space_group": "Fm-3m", "share_of_atoms": 0.2, "formation_energy_eV_per_atom": -0.288, "structure_is_from": "the Materials Project"}, {"formula": "Mn", "share_of_atoms": 0.05}], "energy_above_that_mixture_meV_per_atom": 60}, "notes_on_the_results": {"notes": ["The hull is built from a list of measured and predicted phases of these elements, in the same method. Most of those were relaxed by a learned potential and then loosely by DFT, which in a few left the potential's cell as it was. Where a further search of such a phase's structure and magnetic order ended lower and lowers the hull, that result counts.", "Through its 6 H, Na shares faces with 8 Sr, and corners with 6 Mn. Through its 12 H, Sr shares faces with 4 Na, 6 Sr and 4 Mn, and corners with 12 Sr. Through its 6 H, Mn shares faces with 8 Sr, and corners with 6 Na.", "The formation energy is relative to bcc Na, fcc Sr (ferromagnetic in r²SCAN, unlike the real metal; the moments lower that metal by about 8 meV per Sr atom), antiferromagnetic δ-Mn (lower in r²SCAN than its usual form) and H₂ molecules.", "No moments survive from a start with parallel spins.", "The band gap is indirect, from W to X. The least direct gap lies at X."]}, "run_times": {"relaxation_and_ground_state": ["The learned potential PET-OMat, first guess at the structure, which DFT may not use (10 atoms): 6 s on 4 vCPUs (Intel Xeon).", "r²SCAN single point, 2 runs (10 atoms): 5 s (7×7×7 k-mesh) and 8 s (5×5×5 k-mesh, spin-polarised) on 4 vCPUs (Intel Xeon).", "r²SCAN relaxation (10 atoms, 5×5×5 k-mesh, 5 steps): 5 s on 4 vCPUs (AMD EPYC).", "r²SCAN single point with band energies, 2 runs (10 atoms, 5×5×5 k-mesh): 6 s (bands at 8 k-points) and 7 s (bands at 30 k-points) on 4 vCPUs (Intel Xeon).", "Together these used 2.5 vCPU-minutes."]}}